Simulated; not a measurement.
{"formula": "BaCaGa4O8", "space_group": "P-31m", "property": "dielectric response", "method": {"name": "r²SCAN perturbation theory, at 0 K", "program": "dft", "known_error": "In our tests against measurements, in r²SCAN, electronic permittivities of main-group and closed-shell compounds were typically 4% too high (65 crystals)."}, "notes": ["The indices and the reflectance, at normal incidence, hold well below the gap and above the vibrations, and the polarisability is by Clausius and Mossotti's relation. A single permittivity is a mean over directions, and the single index and the reflectance follow from the mean electronic permittivity. The principal indices are listed lowest first, and the birefringence is their spread.", "Tensors have x along a and y in the plane of a and b, and a Born tensor is that of the atom at its site's listed position, with a row for each direction of the field. An element's sites are numbered in the structure's order.", "The listed frequencies are harmonic, at Γ and transverse, with each degenerate set given once. Stability away from Γ wasn't calculated.", "The remaining notes are on the crystal's structure and ground state.", "The gap in r²SCAN is typically 20 to 30% too narrow, by our tests."], "caution": "Some of these results are doubtful; see the notes after them.", "structure": {"cell": {"a": 5.346, "c": 7.74}, "sites": [["Ba", "1a", 0, 0, 0], ["Ca", "1b", 0, 0, 0.5], ["Ga", "4h", "1/3", "2/3", 0.2363], ["O", "2c", "1/3", "2/3", 0], ["O", "6k", 0.3378, 0, 0.3039]], "relaxed_in": "r²SCAN", "starting_structure": "a calculated one from the Open Quantum Materials Database"}, "values": {"static_permittivity": null, "electronic_permittivity": 3.36, "ionic_permittivity": null, "refractive_index": 1.83, "principal_refractive_indices": [1.792, 1.853, 1.853], "birefringence": 0.06, "reflectance_below_the_gap": 0.086, "electronic_polarisability_Å3_per_formula_unit": 20.1, "static_permittivity_tensor": null, "electronic_permittivity_tensor": [[3.43, 0, 0], [0, 3.43, 0], [0, 0, 3.21]], "born_charges_e": [{"site": "Ba", "mean": 2.58, "tensor": [[2.77, 0, 0], [0, 2.77, 0], [0, 0, 2.2]]}, {"site": "Ca", "mean": 2.61, "tensor": [[2.33, 0, 0], [0, 2.33, 0], [0, 0, 3.18]]}, {"site": "Ga", "mean": 2.66, "tensor": [[2.76, 0.18, 0], [-0.18, 2.76, 0], [0, 0, 2.47]]}, {"site": "O1", "mean": -1.94, "tensor": [[-1.66, 0, 0], [0, -1.66, 0], [0, 0, -2.52]]}, {"site": "O2", "mean": -1.99, "tensor": [[-1.87, 0, 0.21], [0, -2.41, 0], [0.3, 0, -1.7]]}], "infrared_active_frequencies_cm-1": [31, 110, 113, 196, 242, 253, 277, 286, 505, 537, 650, 846], "permittivity_that_each_adds": null, "other_optical_frequencies_cm-1": [100, 129, 187, 251, 268, 273, 309, 363, 542, 588, 651, 662, 701, 806], "highest_polar_longitudinal_frequency_cm-1": 884}, "ground_state": {"method": "r²SCAN", "program": "dft", "energy_above_hull_meV_per_atom": 0, "magnetic_order": "none"}, "notes_on_the_results": {"notes": ["The static permittivity is too unsure to count as a result. It rests on a polar vibration so soft, at 31 cm⁻¹, that a small error in the forces would change it by more than a fifth. As calculated, the static permittivity would be 83.6 in the plane of a and b and 9.66 along c, with a mean of 59.0. The polar vibrations' mean frequency, weighted by what each adds and taken over inverse squares, is only roughly 32 cm⁻¹.", "The lowest optical vibration's kinetic energy is 64% O and 34% Ba, and the highest one's 94% O.", "The structure's symmetry forbids piezoelectricity."]}, "run_times": {"this_property": ["r²SCAN DFPT Γ-point phonons, permittivity and Born charges with their ground state (14 atoms, 48 k-points, further k-points of its own for the field's response): 35 s on 16 vCPUs (Intel Xeon)."]}}